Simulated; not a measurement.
{"formula": "BaH2Br4", "space_group": "Fdd2", "property": "relaxed structure and formation energy", "method": {"name": "r²SCAN+rVV10", "program": "dft"}, "notes": ["The hull is built from a list of measured and predicted phases of these elements, in the same method. Most of those were relaxed by a learned potential and then loosely by DFT, which in a few left the potential's cell as it was.", "The formation energy leaves out zero-point energy, which matters with so much hydrogen.", "A label such as Br1 counts that element's sites, in the structure's order.", "The formation energy is relative to bcc Ba, H₂ molecules and solid Br₂.", "The gap of a halide in r²SCAN+rVV10 is typically 25 to 35% too narrow, by our tests."], "caution": "Some of these results are doubtful; see the notes after them.", "values": {"formation_energy_eV_per_atom": -1.188, "energy_above_hull_meV_per_atom": 58, "cohesive_energy_eV_per_atom": 3.02, "band_gap_eV": 4.68, "gap_is_direct": true, "least_direct_gap_eV": 4.68, "density_g_per_cm3": 4.04, "volume_Å3_per_atom": 26.95, "magnetic_order": "none", "dimensions_of_bonding": 3, "is_polar": true, "nearest_neighbours_Å": {"H–Br": 1.57, "Ba–Br": 3.22}, "neighbours": {"Ba": "8 Br at 3.22 to 3.57 Å", "H": "2 Br at 1.57 and 1.89 Å (177° apart)", "Br1": "1 H at 1.89 Å and 2 Ba at 3.22 and 3.35 Å (Ba–Br–Ba 109°)", "Br2": "1 H at 1.57 Å and 2 Ba at 3.33 and 3.57 Å (Ba–Br–Ba 101°)"}, "lowest_mixture_of_other_formulas": [{"formula": "HBr", "space_group": "Cmc2_1", "share_of_atoms": 0.571, "formation_energy_eV_per_atom": -0.264, "structure_is_from": "the Materials Project"}, {"formula": "BaBr2", "space_group": "Pnma", "share_of_atoms": 0.429, "formation_energy_eV_per_atom": -2.556, "structure_is_from": "the Materials Project"}], "energy_above_that_mixture_meV_per_atom": 58}, "structure": {"cell": {"a": 13.466, "b": 14.747, "c": 7.601}, "sites": [["Ba", "8a", 0, 0, 0], ["H", "16b", -0.0081, 0.2025, 0.3995], ["Br", "16b", 0.0938, 0.1968, -0.0769], ["Br", "16b", 0.0648, 0.1198, 0.3919]], "relaxed_in": "r²SCAN+rVV10", "before_relaxation": {"source": "a calculated one from the Alexandria database", "space_group": "Fdd2", "cell": {"a": 13.934, "b": 16.158, "c": 8.75}, "sites": [["Ba", "8a", 0, 0, 0], ["H", "16b", 0.0283, 0.2332, 0.5266], ["Br", "16b", 0.0852, 0.1852, 0.023], ["Br", "16b", 0.1104, 0.1713, 0.5303]]}}, "notes_on_the_results": {"notes": ["DFT reaches this structure both by itself and after a learned potential has taken the relaxation's first steps. No distortion of lower symmetry was looked for, except any that an order of spins or orbitals brings, so the crystal may be unstable against one.", "The crystal's relaxation moved far from the starting structure.", "Through its 8 Br, Ba shares edges with 4 Ba.", "No moments survive from a start with parallel spins.", "The band gap is direct, at Γ."], "on_the_method": {"known_error": "On compounds with a large volume per atom in our tests, it missed measured formation enthalpies by 0.06 eV per atom and volumes by 1.7% on average. Its competing phases and elements may have used any of our builds. Put on one zero, their energies agreed within 0.13 meV per atom in nine of ten, but about one magnetic run in fifty ended in another state."}}, "run_times": {"relaxation_and_ground_state": ["The learned potential PET-MAD, first guess at the structure, which DFT may not use (14 atoms): 17 s on 4 vCPUs (AMD EPYC).", "r²SCAN+rVV10 single point, 2 runs (14 atoms, 3×3×3 k-mesh, spin-polarised): 12 to 14 s each on 4 vCPUs (Intel Xeon).", "r²SCAN+rVV10 single point (14 atoms, 5×5×5 k-mesh): 9 s on 16 vCPUs (Intel Xeon).", "r²SCAN+rVV10 relaxation, 3 runs (14 atoms, 3×3×3 k-mesh): from 6 s (2 steps) to 17 s (9 steps) on 16 vCPUs (Intel Xeon), summing to 31 s.", "r²SCAN+rVV10 relaxation (14 atoms, 16 k-points, 10 steps): 17 s on 4 vCPUs (Intel Xeon).", "r²SCAN+rVV10 single point with band energies (14 atoms, 3×3×3 k-mesh, bands at 63 k-points): 11 s on 16 vCPUs (Intel Xeon).", "r²SCAN+rVV10 single point with band energies (14 atoms, 3×3×3 k-mesh, bands at 6 k-points): 14 s on 4 vCPUs (Intel Xeon).", "Together these used 19 vCPU-minutes."]}}